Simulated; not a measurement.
{"formula": "AcBiCd2O6", "space_group": "R3", "property": "refractive index and optical absorption", "method": {"name": "r²SCAN by independent particles, moved to HSE06's gap, without excitons, local fields, phonons or spin–orbit coupling", "program": "dft", "known_error": "In our tests on 54 crystals with direct gaps over 1.2 eV, it missed the refractive index measured below the gap by 3% on average, while Abbe numbers were about a quarter too high, and absorption near the edge was often only half the measured."}, "notes": ["If p, d or f levels of Bi form a band edge, spin–orbit coupling mixes them, which can brighten a weak or forbidden transition, though not one that parity forbids, and can shrink the spread between polarisations.", "The onsets share the error of HSE06's gap. In our tests on 31 oxides and halides of Zn, Cd, Ga, In, Ge, Sn or Sb, HSE06's gap was nearly always narrower than the measured one, by 0.55 eV on average.", "The remaining notes are on the crystal's structure and ground state.", "The gap of an oxide of Zn, Cd, In or tetravalent Sn in r²SCAN is often half the real one."], "structure": {"cell": {"a": 5.847, "c": 15.443}, "sites": [["Bi", "3a", 0, 0, 0], ["Cd", "3a", 0, 0, 0.213], ["Cd", "3a", 0, 0, 0.7042], ["Ac", "3a", 0, 0, 0.4843], ["O", "9b", 0.0286, 0.3368, 0.6008], ["O", "9b", 0.0717, 0.6905, 0.7577]], "relaxed_in": "r²SCAN", "starting_structure": "a calculated one from the Alexandria database"}, "values": {"refractive_index_at_long_wavelengths": 2.12, "electronic_permittivity": 4.48, "refractive_index_at_589_nm": 2.22, "refractive_index_at_589_nm_by_polarisation": {"across c": 2.24, "along c": 2.18}, "birefringence_at_long_wavelengths": 0.05, "birefringence_at_589_nm": 0.058, "abbe_number": null, "onset_of_direct_absorption_at_1_per_μm_eV": 2.93, "onset_above_band_gap_eV": 0.75, "onset_of_direct_absorption_at_10_per_μm_eV": 3.37, "direct_absorption_at_589_nm_per_μm": 0, "efficiency_of_an_ideal_solar_cell_0.5_μm_thick_by_direct_absorption_percent": 5.2}, "ground_state": {"method": "r²SCAN", "program": "dft", "energy_above_hull_meV_per_atom": 38, "magnetic_order": "none"}, "notes_on_the_results": {"notes": ["Every transition is moved up by 0.92 eV, which makes the least direct gap 2.27 eV, as in HSE06. The band gap in HSE06 is 2.17 eV, and without phonons nothing is absorbed between the two.", "The transition across r²SCAN's least direct gap, at Γ, is weak: its Kane energy 2|p|²/m is 0.03 eV, as a mean over polarisations (0.04 across c and 0.00 along c). That is summed over the 2 transitions within about 0.03 eV of the lowest. The first transition at that point whose mean Kane energy is 1 eV or more lies 0.68 eV higher.", "Direct absorption that is under 1 per μm, but can still matter in a thick piece, begins at the least direct gap of 2.27 eV.", "Some polarisation reaches 1 per μm at 2.86 eV, and at 2.95 eV all of them do, a spread of 0.10 eV. By axis, it is first reached at 2.86 eV across c and 2.95 eV along c.", "Up to 9 eV, the mean ε₂, smoothed by 0.1 eV, has peaks of 3.2 at 4.1 eV and 5.6 at 7.0 eV.", "The mean index rises by 0.1043 from 656 to 486 nm, for an Abbe number of 11.7, which doesn't count, since the crystal absorbs at or near those wavelengths.", "Sunlight (AM1.5G) offers 11.1 mA/cm² above the band gap of 2.17 eV, of which a film 500 nm thick on a mirror, with no reflection at its front, absorbs 3.1 by direct transitions. With only the radiative loss of a perfect absorber with that gap, a film's efficiency would be 5.2%."]}, "run_times": {"this_property": ["HSE06 single point with band energies (10 atoms, 100 k-points, bands at 4 k-points): 60 s on 16 vCPUs (Intel Xeon).", "r²SCAN single point with independent-particle optics, 2 runs (10 atoms, 5×5×5 k-mesh): 39 s (1 k-point for the optics, 26 empty bands) and 39 min (45 empty bands, k·p interpolation between the k-points) on 4 vCPUs (Intel Xeon).", "Together these used 2.9 vCPU-hours."]}}